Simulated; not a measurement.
{"formula": "Ba3LaPt2O9", "space_group": "C2/c", "property": "electric field gradients and quadrupole couplings", "method": {"name": "r²SCAN", "program": "dft", "known_error": "In our tests on 74 crystals, none a known magnet or with a U, 83 quadrupole couplings lay typically 10% from the measured ones, but small ones can be far off, and in four salts with nearly degenerate d orbitals Fe's Mössbauer splittings were mostly 1.6 to 3 times too large."}, "notes": ["The gradients are for atoms at rest. Vzz is the tensor's principal value of largest size. A coupling is the size of eQVzz/h, for the isotope's tabulated quadrupole moment Q (Stone, IAEA, INDC(NDS)-0833, 2021). A site's number counts its element's sites in the structure's order.", "Spin–orbit coupling is left out, which can move the gradients at and beside Pt. In our tests it moved some heavy elements' by next to nothing, and Bi's in Bi₂Se₃ by over half.", "The gradients are those of the magnetic state, whose order, uneven filling of the orbitals or slight distortion can give a site a gradient or an asymmetry that the structure's symmetry forbids. Where it makes a site's atoms differ, the largest is given. An NQR line leaves out the hyperfine field of that order, which would split it.", "The remaining notes are on the crystal's structure and ground state.", "Without a U, r²SCAN can turn an insulating oxide or halide with moments into a metal.", "r²SCAN can give a metal moments that are too large, or that the real one lacks, and can choose the wrong order."], "caution": "Some of these results are doubtful; see the notes after them.", "values": {"sites": {"Ba1": {"Vzz_1e21_V_per_m2": 9.22, "asymmetry": 0.88, "isotope": "137Ba", "quadrupole_coupling_size_MHz": 52.6, "highest_NQR_line_MHz": 29.5}, "Ba2": {"Vzz_1e21_V_per_m2": 5.26, "asymmetry": 0.47, "isotope": "137Ba", "quadrupole_coupling_size_MHz": 30.0, "highest_NQR_line_MHz": 15.6}, "La": {"Vzz_1e21_V_per_m2": -3.66, "asymmetry": 0.66, "Vzz_axis": "at 46° to its shortest bond (to O)", "isotope": "139La", "quadrupole_coupling_size_MHz": 18.2, "highest_NQR_line_MHz": 3.73}, "Pt": {"Vzz_1e21_V_per_m2": null}, "O1": {"Vzz_1e21_V_per_m2": -9.74, "asymmetry": 0.31, "isotope": "17O", "quadrupole_coupling_size_MHz": 6.03, "highest_NQR_line_MHz": 1.78}, "O2": {"Vzz_1e21_V_per_m2": 11.1, "asymmetry": 0.11, "isotope": "17O", "quadrupole_coupling_size_MHz": 6.87, "highest_NQR_line_MHz": 2.06}, "O3": {"Vzz_1e21_V_per_m2": 11.2, "asymmetry": 0.31, "isotope": "17O", "quadrupole_coupling_size_MHz": 6.91, "highest_NQR_line_MHz": 2.04}, "O4": {"Vzz_1e21_V_per_m2": -9.41, "asymmetry": 0.28, "isotope": "17O", "quadrupole_coupling_size_MHz": 5.83, "highest_NQR_line_MHz": 1.72}, "O5": {"Vzz_1e21_V_per_m2": 10.7, "asymmetry": 0.28, "isotope": "17O", "quadrupole_coupling_size_MHz": 6.65, "highest_NQR_line_MHz": 1.96}}}, "structure": {"cell": {"a": 5.999, "b": 10.293, "c": 15.336, "beta": 93.41}, "sites": [["Ba", "4e", 0, 0.0101, 0.25], ["Ba", "8f", 0.0137, 0.3343, 0.5957], ["La", "4a", 0, 0, 0], ["Pt", "8f", 0.0266, 0.3357, 0.1618], ["O", "4e", 0, 0.4858, 0.25], ["O", "8f", 0.0496, 0.177, 0.0919], ["O", "8f", 0.1802, 0.4091, 0.4299], ["O", "8f", 0.2183, 0.2634, 0.2656], ["O", "8f", 0.2176, 0.0895, 0.8948]], "relaxed_in": "r²SCAN", "starting_structure": "a guess, made by putting other elements into another crystal's structure, and relaxing or resizing it with learned potentials"}, "ground_state": {"method": "r²SCAN", "program": "dft", "energy_above_hull_meV_per_atom": 1, "magnetic_order": "ferromagnetic", "kind_of_order_is_decided_in_this_method": false}, "notes_on_the_results": {"notes": ["In 10²¹ V/m², Vzz comes out as −10.6 (asymmetry 0.23) at Pt. That isn't given as a value, since it's what is left of large parts that cancel, on which our codes have disagreed.", "At Ba1, Ba2, O1, O2, O3, O4 and O5, a coarser mesh of k-points may change the gradient by up to a quarter, or by 0.04 × 10²¹ V/m² where it is small.", "Where the asymmetry is near 1, Vzz's sign and axis say little.", "The remaining notes are on the crystal's structure and ground state.", "The magnetic order is undecided, since a rougher run with opposed spins, which are slight within the atomic spheres, ended near or below parallel spins and wasn't followed up.", "The ground state's Fermi level lies about 0.2 eV below a gap of about 2.5 eV, with 2 holes between them for every 30 atoms.", "Spin–orbit coupling takes the ground state's largest spin moment from 0.17 to 0.11 μB."]}, "run_times": {"this_property": ["r²SCAN single point with electric field gradients, 2 runs (30 atoms, spin-polarised): 80 s (120 k-points) and 1.9 min (243 k-points) on 16 vCPUs (AMD EPYC)."]}}